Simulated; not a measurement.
{"formula": "Cs2ReCl6", "space_group": "Fm-3m", "property": "dielectric response", "method": {"name": "r²SCAN+rVV10 finite displacements for the vibrations and the Born charges, by forces and Berry phases, and HSE06 perturbation theory for the electronic permittivity, at 0 K, in its magnetic order and averaged over that order's domains", "program": "dft", "known_error": "In our tests of this method on magnetic insulators in which HSE06 gave a value, most of them with a U, the electronic permittivity was typically 5% from the measured one (12 crystals, whose mean errors reached 10%), and the static one typically 7% (15, many measured at room temperature, whose mean errors reached 21%), but no tested crystal had a moment on a 4d or 5d metal."}, "notes": ["Perturbation theory here doesn't take r²SCAN with spin, so the electronic permittivity is HSE06's, on the same structure.", "The indices and the reflectance, at normal incidence, hold well below the gap and above the vibrations, and the polarisability is by Clausius and Mossotti's relation.", "Tensors have x along a and y in the plane of a and b, and a Born tensor is that of the atom at its site's listed position, with a row for each direction of the field.", "The listed frequencies are harmonic, at Γ and transverse, with each degenerate set given once. Stability away from Γ wasn't calculated.", "The values leave out spin–orbit coupling.", "The remaining notes are on the crystal's structure and ground state.", "Without a U, the gap in r²SCAN+rVV10 of a compound with moments on an open d shell can be several times too narrow.", "The magnetic orders were compared without spin–orbit coupling, which is strong on Re, and can change which is lowest.", "r²SCAN+rVV10 can choose the wrong magnetic order, or give one to a crystal that really has none."], "structure": {"cell": {"a": 10.168}, "sites": [["Cs", "8c", 0.25, 0.25, 0.25], ["Re", "4a", 0, 0, 0], ["Cl", "24e", 0.233, 0, 0]], "relaxed_in": "r²SCAN+rVV10", "starting_structure": "a measured one from the Crystallography Open Database"}, "values": {"static_permittivity": 4.95, "electronic_permittivity": 3.01, "ionic_permittivity": 1.93, "refractive_index": 1.74, "principal_refractive_indices": [1.736, 1.736, 1.736], "birefringence": 0.0, "reflectance_below_the_gap": 0.072, "electronic_polarisability_Å3_per_formula_unit": 25.2, "static_permittivity_tensor": [[4.95, 0, 0], [0, 4.95, 0], [0, 0, 4.95]], "electronic_permittivity_tensor": [[3.01, 0, 0], [0, 3.01, 0], [0, 0, 3.01]], "born_charges_e": [{"site": "Cs", "mean": 1.32}, {"site": "Re", "mean": 3.19}, {"site": "Cl", "mean": -0.97, "tensor": [[-1.72, 0, 0], [0, -0.6, 0], [0, 0, -0.6]]}], "infrared_active_frequencies_cm-1": [70, 172, 300], "permittivity_that_each_adds": [1.2, 0.3, 0.44], "other_optical_frequencies_cm-1": [57, 77, 139, 173, 286, 341], "highest_polar_longitudinal_frequency_cm-1": 322}, "ground_state": {"method": "r²SCAN+rVV10", "program": "dft", "energy_above_hull_meV_per_atom": 0, "magnetic_order": "antiferromagnetic"}, "notes_on_the_results": {"notes": ["Of the 1.93 that the ions add to the mean permittivity, 1.20 comes from the vibration at 70 cm⁻¹ (kinetic energy 58% Cs, 27% Re and 15% Cl), 0.44 from that at 300 cm⁻¹ (76% Cl and 24% Re) and 0.30 from that at 172 cm⁻¹ (77% Cl and 21% Re). The polar vibrations' mean frequency, weighted by what each adds and taken over inverse squares, is 86 cm⁻¹.", "The lowest optical vibration's kinetic energy is 98% Cs, and the highest one's 100% Cl.", "The structure's symmetry forbids piezoelectricity.", "For comparison, the crystal was relaxed again and calculated wholly in PBEsol, with a U of 2.5 eV on Re, without dispersion forces. Its volume there is 1.9% larger. Its gap on the k-mesh is then 2.21 eV. That gives a mean electronic permittivity of 3.17 and a static one of 5.97, with the lowest vibration at 48 cm⁻¹. That relaxation, and any run in PBEsol with phonons or Berry phases, count in this record's times, but not in its values."]}, "run_times": {"this_property": ["r²SCAN+rVV10 finite-difference Γ-point phonons with their ground state (18 atoms, 36 k-points, spin-polarised): 1.9 min on 16 vCPUs (AMD EPYC).", "r²SCAN+rVV10 single point with Berry-phase polarisation, 11 runs (18 atoms, 48 k-points, spin-polarised): 8 to 24 s each on 16 vCPUs (AMD EPYC), summing to 2.6 min.", "HSE06 single point (18 atoms, 8 k-points, spin-polarised): 19 s on 16 vCPUs (AMD EPYC).", "HSE06 DFPT permittivity and Born charges with their ground state (18 atoms, 8 k-points, further k-points of its own for the field's response, spin-polarised): 3.8 min on 32 vCPUs (AMD EPYC).", "PBEsol+U single point, 2 runs (18 atoms, spin-polarised): 13 s (36 k-points) and 29 s (72 k-points) on 4 vCPUs (AMD EPYC).", "PBEsol+U relaxation (18 atoms, 36 k-points, spin-polarised, 5 steps): 13 s on 16 vCPUs (AMD EPYC).", "PBEsol+U single point with band energies, 2 runs (18 atoms, 72 k-points, spin-polarised): 14 s (bands at 29 k-points) and 14 s (bands at 13 k-points) on 16 vCPUs (AMD EPYC).", "PBEsol+U DFPT Γ-point phonons, permittivity and Born charges with their ground state (18 atoms, 36 k-points, further k-points of its own for the field's response, spin-polarised): 82 s on 16 vCPUs (AMD EPYC).", "Together these used 3.9 vCPU-hours."]}}